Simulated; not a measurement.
{"formula": "Rb2YAcO4", "space_group": "P2/m", "property": "relaxed structure and formation energy", "method": {"name": "r²SCAN", "program": "dft", "known_error": "On oxides and halides in our tests, it missed measured formation enthalpies by 0.07 eV per atom and volumes by 1% on average."}, "notes": ["A learned potential took the relaxation's first steps, and DFT finished it. No distortion of lower symmetry was looked for, except any that an order of spins or orbitals brings, so the crystal may be unstable against one.", "The values with spin–orbit coupling rest on a further run, with no atom moved. All the others leave it out.", "The hull is built from a list of measured and predicted phases of these elements, in the same method. Most of those were relaxed by a learned potential and then loosely by DFT, which in a few left the potential's cell as it was.", "In our tests the cohesive energies of 22 transition metals missed by 0.4 eV per atom on average, and a compound carries its elements' errors in proportion.", "A label such as Rb1 counts that element's sites, in the structure's order.", "The formation energy is relative to bcc Rb, hcp Y (ferromagnetic in r²SCAN, unlike the real metal; the moments lower that metal by about 40 meV per Y atom), fcc Ac and O₂ molecules.", "Our list of phases has no other structure of this formula, so none was compared.", "Actinium has no stable isotope, so this crystal is radioactive.", "The gap in r²SCAN is typically 20 to 30% too narrow, by our tests.", "With spin–orbit coupling a gap in r²SCAN is usually too narrow, so it needn't be nearer the real one than the gap without."], "structure": {"cell": {"a": 6.392, "b": 3.671, "c": 6.885, "beta": 108}, "sites": [["Rb", "1a", 0, 0, 0], ["Rb", "1e", 0.5, 0.5, 0], ["Y", "1f", 0, 0.5, 0.5], ["Ac", "1g", 0.5, 0, 0.5], ["O", "2m", 0.21, 0, 0.6791], ["O", "2n", 0.249, 0.5, 0.3174]], "relaxed_in": "r²SCAN", "before_relaxation": {"source": "a calculated one from the Alexandria database", "space_group": "P2/m", "cell": {"a": 6.433, "b": 3.703, "c": 6.951, "beta": 107.97}, "sites": [["Rb", "1a", 0, 0, 0], ["Rb", "1e", 0.5, 0.5, 0], ["Y", "1f", 0, 0.5, 0.5], ["Ac", "1g", 0.5, 0, 0.5], ["O", "2m", 0.2112, 0, 0.6787], ["O", "2n", 0.2514, 0.5, 0.3187]]}}, "values": {"formation_energy_eV_per_atom": -2.812, "energy_above_hull_meV_per_atom": 40, "cohesive_energy_eV_per_atom": 5.37, "band_gap_eV": 3.26, "gap_is_direct": false, "least_direct_gap_eV": 3.28, "density_g_per_cm3": 5.95, "volume_Å3_per_atom": 19.2, "magnetic_order": "none", "formation_energy_with_spin_orbit_eV_per_atom": -2.812, "band_gap_with_spin_orbit_eV": 3.08, "least_direct_gap_with_spin_orbit_eV": 3.11, "dimensions_of_bonding": 3, "is_polar": false, "nearest_neighbours_Å": {"Y–O": 2.31, "Ac–O": 2.51, "Rb–O": 2.92}, "neighbours": {"Rb1": "6 O at 2.92 Å", "Rb2": "6 O (4 at 3.03 and 2 at 3.08 Å) [RbO₆ octahedron, angles 75 to 105°]", "Y": "6 O (2 at 2.31 and 4 at 2.38 Å) [YO₆ octahedron, angles 79 to 101°]", "Ac": "6 O (4 at 2.51 and 2 at 2.52 Å) [AcO₆ octahedron, angles 78 to 102°]", "O1": "2 Y at 2.38 Å, 1 Ac at 2.52 Å and 3 Rb (1 at 2.92 and 2 at 3.03 Å)", "O2": "1 Y at 2.31 Å, 2 Ac at 2.51 Å and 3 Rb (2 at 2.92 and 1 at 3.08 Å)"}, "shortest_distances_of_other_pairs_Å": {"Rb–Rb": 3.67, "Y–Y": 3.67, "Ac–Ac": 3.67, "Y–Ac": 3.69, "Rb–Y": 3.9, "Rb–Ac": 3.9}, "lowest_mixture_of_other_formulas": [{"formula": "RbAcO2", "space_group": "R-3m", "share_of_atoms": 0.5, "formation_energy_eV_per_atom": -2.748, "structure_is_by_analogy": true}, {"formula": "RbYO2", "space_group": "R-3m", "share_of_atoms": 0.5, "formation_energy_eV_per_atom": -2.955, "structure_is_from": "the Materials Project"}], "energy_above_that_mixture_meV_per_atom": 40}, "notes_on_the_results": {"notes": ["Through its 6 O, Y shares edges with 2 Y and 4 Ac. Through its 6 O, Ac shares edges with 4 Y and 2 Ac. That count leaves out Rb.", "No moments survive from a start with parallel spins.", "The band gap is indirect, from the zone-boundary point k = (0.5, 0.5, −0.5) to Γ. The least direct gap lies at the zone-boundary point k = (0.5, 0.5, −0.5). Here k is in the reciprocal axes of the conventional cell."]}, "run_times": {"relaxation_and_ground_state": ["The learned potential PET-MAD, first guess at the structure, which DFT may not use (8 atoms): 12 s on 4 vCPUs (AMD EPYC).", "r²SCAN single point, 3 runs (8 atoms): from 2 s (36 k-points) to 10 s (240 k-points) on 4 vCPUs (AMD EPYC), summing to 21 s.", "r²SCAN relaxation (8 atoms, 54 k-points, 7 steps): 43 s on 4 vCPUs (Intel Xeon).", "r²SCAN single point with band energies, 2 runs (8 atoms, 54 k-points): 10 s (bands at 137 k-points) and 10 s (bands at 29 k-points) on 4 vCPUs.", "r²SCAN+SOC single point with band energies (8 atoms, 36 k-points, bands at 11 k-points): 34 s on 4 vCPUs (Intel Xeon).", "r²SCAN+SOC single point with band energies (8 atoms, 36 k-points, with a search for the band edges over many further k-points): 77 s on 16 vCPUs (Intel Xeon).", "Together these used 29 vCPU-minutes."]}}